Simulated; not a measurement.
{"series": "Loss of SH from Y(SH)Z2 as a radical, in the gas", "what_changes": "the ligand Z, which stays", "about": "These values are gathered from the members' own records, and the series may have further members that aren't given here. A pair of members is compared in the methods that have both. The methods disagree on it if two put it in opposite orders, each by more than any stated margin, and it's otherwise too close to tell if one is within that margin. Signs are counted likewise. A percentage is null where the mean size is within the margin. Agreement between methods doesn't show that they're right.", "quantities": [{"quantity": "the reaction's enthalpy at 298 K, in kJ/mol", "methods_and_checks": ["Single points, in Gaussian bases, on PBE0-D3(BJ) structures, with shared vibrational and spin–orbit terms. CCSD(T) is in a triple-zeta basis, with MP2's correction to quadruple zeta. A member may never have been made. The check that follows covers only the members that are marked as within it. On 30 measured transition metals' bond enthalpies (nearly all to F, Cl or methyl, and none of them to Zr or Hf), ωB97M-V is off by a mean of 18 kJ/mol (4.8%), and passes the marks that were set beforehand."], "members": [{"member": "YCp2(SH) (Z = Cp)", "note": "The DFT code warned of YCp2 in CCSD(T) (large singles), so that method's value is less sure.", "ωB97M-V": 423.3, "PBE0-D3(BJ)": 411.4, "r²SCAN-D4": 410.5, "ωB97M(2)": 413.2, "CCSD(T)": 416.4}, {"member": "YCl2(SH) (Z = Cl)", "ωB97M-V": 396.4, "PBE0-D3(BJ)": 387.5, "r²SCAN-D4": 389.0, "ωB97M(2)": 385.9, "CCSD(T)": 390.5}, {"member": "Y(SH)3 (Z = SH, sulfanyl)", "ωB97M-V": 402.5, "PBE0-D3(BJ)": 392.6, "r²SCAN-D4": 398.2, "ωB97M(2)": 391.9, "CCSD(T)": 395.5}], "agreement": {"margin": 4.0, "all methods": {"on_each_member's_sign": {"agree": 3, "disagree": 0}, "on_each_pair's_order": {"agree": 3, "disagree": 0}}, "PBE0-D3(BJ) against ωB97M-V": {"on_each_member's_sign": {"agree": 3, "disagree": 0}, "on_each_pair's_order": {"agree": 3, "disagree": 0}, "mean_difference": -10.2, "mean_absolute_difference_as_percent_of_the_mean_size": 2.5, "mean_absolute_difference_in_changes_between_members_as_percent_of_their_mean_size": 11.2}, "r²SCAN-D4 against ωB97M-V": {"on_each_member's_sign": {"agree": 3, "disagree": 0}, "on_each_pair's_order": {"agree": 3, "disagree": 0}, "mean_difference": -8.17, "mean_absolute_difference_as_percent_of_the_mean_size": 2.0, "mean_absolute_difference_in_changes_between_members_as_percent_of_their_mean_size": 31.6}, "ωB97M(2) against ωB97M-V": {"on_each_member's_sign": {"agree": 3, "disagree": 0}, "on_each_pair's_order": {"agree": 3, "disagree": 0}, "mean_difference": -10.4, "mean_absolute_difference_as_percent_of_the_mean_size": 2.6, "mean_absolute_difference_in_changes_between_members_as_percent_of_their_mean_size": 1.9}, "CCSD(T) against ωB97M-V": {"on_each_member's_sign": {"agree": 3, "disagree": 0}, "on_each_pair's_order": {"agree": 3, "disagree": 0}, "mean_difference": -6.6, "mean_absolute_difference_as_percent_of_the_mean_size": 1.6, "mean_absolute_difference_in_changes_between_members_as_percent_of_their_mean_size": 4.1}}}, {"quantity": "the length of the bond that breaks, in Å", "methods_and_checks": ["Relaxed in PBE0-D3(BJ), in the DFT code. On 33 measured gas-phase bond lengths, PBE0-D3(BJ) is off by a mean of 0.009 Å (0.5%), and passes the marks that were set beforehand."], "members": [{"member": "YCp2(SH) (Z = Cp)", "PBE0-D3(BJ)": 2.593}, {"member": "YCl2(SH) (Z = Cl)", "PBE0-D3(BJ)": 2.533}, {"member": "Y(SH)3 (Z = SH, sulfanyl)", "PBE0-D3(BJ)": 2.544}]}]}